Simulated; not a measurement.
{"formula": "CsRbTl2Br4", "space_group": "P2/m", "property": "effective masses", "method": {"name": "r²SCAN+rVV10 without spin–orbit coupling or phonons, as the bare bands' conductivity masses, averaged over each edge's carriers at 300 K", "program": "The DFT code and BoltzTraP2 26.3.1", "known_error": "Without spin–orbit coupling, masses in compounds of Tl, Pb, Bi, Po or At can be far off, and in our tests on two lead chalcogenides were about four times the measured ones or more."}, "notes": ["A carrier's mass is the harmonic mean over directions.", "The distance to the next band is the least at one k-point, among the states within 0.1 eV of the edge.", "Spin–orbit coupling on its heavy atoms can change the masses markedly.", "Coordinates of k are in the reciprocal axes of the conventional cell.", "The remaining notes are on the crystal's structure and ground state.", "Without spin–orbit coupling, the gap in r²SCAN+rVV10 of a halide of Tl or Pb is typically about 10% too narrow.", "With spin–orbit coupling a gap in r²SCAN+rVV10 is usually too narrow, so it needn't be nearer the real one than the gap without."], "structure": {"cell": {"a": 8.328, "b": 4.825, "c": 8.38, "beta": 109.5}, "sites": [["Cs", "1a", 0, 0, 0], ["Rb", "1f", 0, 0.5, 0.5], ["Tl", "1e", 0.5, 0.5, 0], ["Tl", "1g", 0.5, 0, 0.5], ["Br", "2m", 0.2628, 0, 0.7476], ["Br", "2n", 0.2685, 0.5, 0.263]], "relaxed_in": "r²SCAN+rVV10", "starting_structure": "a calculated one from the Alexandria database"}, "values": {"electron_mass_mₑ": 0.47, "electron_masses_by_direction_mₑ": {"at 2° from the normal to the bc plane": 0.71, "across that direction": 0.41}, "electron_density_of_states_mass_mₑ": 0.47, "effective_density_of_conduction_states_at_300_K_per_cm3": 8.2e+18, "conduction_bottom_at": "zone-boundary point k = (0.5, 0, 0)", "distance_to_the_next_conduction_band_eV": 0.66, "hole_mass_mₑ": 2.0, "hole_masses_by_direction_mₑ": {"at 4° from [101]": 1.8, "along b": 2.0, "at 3° from [10−1]": 2.2}, "hole_density_of_states_mass_mₑ": 2.9, "effective_density_of_valence_states_at_300_K_per_cm3": 1.2e+20, "valence_top_at": "zone-boundary point k = (0, 0.5, 0.5)", "distance_to_the_next_valence_band_eV": 0.28}, "ground_state": {"method": "r²SCAN+rVV10", "program": "dft", "energy_above_hull_meV_per_atom": 40, "magnetic_order": "none"}, "run_times": {"this_property": ["r²SCAN+rVV10 single point with band energies, 6 runs (8 atoms, 32 k-points): from 8 s (bands at 88 k-points) to 22 s (bands at 320 k-points) on 16 vCPUs (Intel Xeon), summing to 77 s.", "BoltzTraP2, band interpolation and Boltzmann transport (8 atoms, 3 bands, 632 irreducible k-points): 17 s on 4 vCPUs (AMD EPYC).", "Together these used 22 vCPU-minutes."]}}